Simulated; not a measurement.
{"material": "amorphous Y₁O₀.₉₁N₀.₃₉ on GaN", "family": "amorphous insulators on GaN and silicon carbide", "design": {"channel": "GaN", "host": "Y", "guest": null, "share": 0.1, "nitrogen": 0.3}, "what": "one periodic stack of amorphous Y₁O₀.₉₁N₀.₃₉ and GaN(0001), with two interfaces", "formula": "Ga120Y46H18N140O48", "method": "Quenched from the melt with the learned potential PET-MAD, and partly relaxed in r²SCAN with the channel's inner planes held. The barriers use this stack's line-up, HSE06 edges for the channel, and dielectric-dependent PBE0 edges for the vibrating glass. The channel is two mirrored halves, whose backs are capped with hydrogen and face each other across a gap.", "check_against_measurements": {"summary": "Barriers for holes were compared with 18 photoemission values from three groups, mostly of simple oxides on GaN. A change of insulator within one group's values was 0.63 eV off, against 1.03 eV for predicting no change, but among the metal oxides alone it was hardly better than predicting no change. Barriers for electrons failed the same check (1.6 eV off, no better than no change), and oxynitrides, the interface's own dipole and the other properties are unchecked.", "properties": {"barrier for holes": {"bar": "missed, with an error in a change of 0.63 eV, where 0.5 was allowed and predicting no change gives 1.03", "least_change_taken_as_resolved": "0.65 eV"}}, "failed": {"barrier for electrons": "an error in a change of 1.63 eV, against a bar of 0.50 and 1.60 for predicting no change"}}, "known_limit": "Against 12 measured cases on GaN and SiC, ten of this method's conduction edges were within about 0.8 eV, as often high as low. MgO's was about 3 eV too low, and that of an oxide of Al and Ti 1.5 eV too high. So a change in the barrier for electrons between insulators was no better than predicting none.", "caveats": ["By our own rule, a cell is partly crystallised if its cations' strongest Bragg peak is over half a perfect crystal's. Glassy ones have 0.15 to 0.4 of it, and some lie between.", "The hybrid's gaps of these glasses can miss those of real films by about 2 eV either way. Silica's is 9.9 eV against a measured 8.9 (Afanas'ev and Stesmans, 2000), and MgO's barriers on GaN are 2.3 eV for holes and 0.1 for electrons, against a measured 1.2 and 2.8 (Supardan and colleagues, 2019)."], "quench_ps": 13.8, "partly_crystallised": false, "strongest_bragg_peak_of_the_cations": 0.401, "barriers_ev": {"electrons": 0.154, "holes": 0.132}, "r2scan_gap_at_one_k_point_ev": 1.757, "largest_force_left_ev_angstrom": 0.078, "structure_from_learned_potential": {"lattice_angstrom": [[9.567, 5.524, 0.0], [-9.567, 5.524, 0.0], [0.0, 0.0, 47.997]], "sites_fractional": [["Ga", 0.9898, 0.5133, 0.5854], ["Ga", 0.1765, 0.8537, 0.5845], ["Ga", 0.9835, 0.9897, 0.5843], ["Ga", 0.1798, 0.3259, 0.5847], ["Ga", 0.3163, 0.6557, 0.5842], ["Ga", 0.3263, 0.1817, 0.586], ["Ga", 0.5096, 0.5205, 0.586], ["Ga", 0.658, 0.8475, 0.5845], ["Ga", 0.513, 0.9969, 0.5865], ["Ga", 0.6497, 0.3218, 0.5863], ["Ga", 0.8485, 0.655, 0.5844], ["Ga", 0.8466, 0.1889, 0.5853], ["N", 0.1618, 0.6763, 0.5717], ["N", 0.349, 0.0182, 0.5732], ["N", 0.1527, 0.1525, 0.5693], ["N", 0.3363, 0.5012, 0.5713], ["N", 0.4855, 0.8219, 0.5698], ["N", 0.4956, 0.3442, 0.5723], ["N", 0.6826, 0.6839, 0.5737], ["N", 0.8285, 0.0103, 0.5719], ["N", 0.6707, 0.1675, 0.5716], ["N", 0.8165, 0.4827, 0.5684], ["N", 0.0011, 0.8333, 0.5711], ["N", 0.0167, 0.3517, 0.5728], ["Ga", 0.1659, 0.6678, 0.5307], ["Ga", 0.3366, 0.0033, 0.5314], ["Ga", 0.1653, 0.1648, 0.5296], ["Ga", 0.3341, 0.5002, 0.5305], ["Ga", 0.4979, 0.8321, 0.5298], ["Ga", 0.5001, 0.3349, 0.5311], ["Ga", 0.6693, 0.6689, 0.5313], ["Ga", 0.833, 0.0018, 0.5306], ["Ga", 0.6674, 0.1673, 0.531], ["Ga", 0.8312, 0.4974, 0.5293], ["Ga", 0.0003, 0.8334, 0.5304], ["Ga", 0.0027, 0.3363, 0.5312], ["N", 0.0, 0.5, 0.5171], ["N", 0.1667, 0.8333, 0.5171], ["N", 0.0, 0.0, 0.5171], ["N", 0.1667, 0.3333, 0.5171], ["N", 0.3333, 0.6667, 0.5171], ["N", 0.3333, 0.1667, 0.5171], ["N", 0.5, 0.5, 0.5171], ["N", 0.6667, 0.8333, 0.5171], ["N", 0.5, 0.0, 0.5171], ["N", 0.6667, 0.3333, 0.5171], ["N", 0.8333, 0.6667, 0.5171], ["N", 0.8333, 0.1667, 0.5171], ["Ga", 0.0, 0.5, 0.4763], ["Ga", 0.1667, 0.8333, 0.4763], ["Ga", 0.0, 0.0, 0.4763], ["Ga", 0.1667, 0.3333, 0.4763], ["Ga", 0.3333, 0.6667, 0.4763], ["Ga", 0.3333, 0.1667, 0.4763], ["Ga", 0.5, 0.5, 0.4763], ["Ga", 0.6667, 0.8333, 0.4763], ["Ga", 0.5, 0.0, 0.4763], ["Ga", 0.6667, 0.3333, 0.4763], ["Ga", 0.8333, 0.6667, 0.4763], ["Ga", 0.8333, 0.1667, 0.4763], ["N", 0.1667, 0.6667, 0.463], ["N", 0.3333, 1.0, 0.463], ["N", 0.1667, 0.1667, 0.463], ["N", 0.3333, 0.5, 0.463], ["N", 0.5, 0.8333, 0.463], ["N", 0.5, 0.3333, 0.463], ["N", 0.6667, 0.6667, 0.463], ["N", 0.8333, 1.0, 0.463], ["N", 0.6667, 0.1667, 0.463], ["N", 0.8333, 0.5, 0.463], ["N", 0.0, 0.8333, 0.463], ["N", 1.0, 0.3333, 0.463], ["Ga", 0.1667, 0.6667, 0.4222], ["Ga", 0.3333, 1.0, 0.4222], ["Ga", 0.1667, 0.1667, 0.4222], ["Ga", 0.3333, 0.5, 0.4222], ["Ga", 0.5, 0.8333, 0.4222], ["Ga", 0.5, 0.3333, 0.4222], ["Ga", 0.6667, 0.6667, 0.4222], ["Ga", 0.8333, 1.0, 0.4222], ["Ga", 0.6667, 0.1667, 0.4222], ["Ga", 0.8333, 0.5, 0.4222], ["Ga", 0.0, 0.8333, 0.4222], ["Ga", 1.0, 0.3333, 0.4222], ["N", 0.0, 0.5, 0.4089], ["N", 0.1667, 0.8333, 0.4089], ["N", 0.0, 0.0, 0.4089], ["N", 0.1667, 0.3333, 0.4089], ["N", 0.3333, 0.6667, 0.4089], ["N", 0.3333, 0.1667, 0.4089], ["N", 0.5, 0.5, 0.4089], ["N", 0.6667, 0.8333, 0.4089], ["N", 0.5, 0.0, 0.4089], ["N", 0.6667, 0.3333, 0.4089], ["N", 0.8333, 0.6667, 0.4089], ["N", 0.8333, 0.1667, 0.4089], ["Ga", 0.0, 0.5, 0.3681], ["Ga", 0.1667, 0.8333, 0.3681], ["Ga", 0.0, 0.0, 0.3681], ["Ga", 0.1667, 0.3333, 0.3681], ["Ga", 0.3333, 0.6667, 0.3681], ["Ga", 0.3333, 0.1667, 0.3681], ["Ga", 0.5, 0.5, 0.3681], ["Ga", 0.6667, 0.8333, 0.3681], ["Ga", 0.5, 0.0, 0.3681], ["Ga", 0.6667, 0.3333, 0.3681], ["Ga", 0.8333, 0.6667, 0.3681], ["Ga", 0.8333, 0.1667, 0.3681], ["N", 0.1667, 0.6667, 0.3548], ["N", 0.3333, 1.0, 0.3548], ["N", 0.1667, 0.1667, 0.3548], ["N", 0.3333, 0.5, 0.3548], ["N", 0.5, 0.8333, 0.3548], ["N", 0.5, 0.3333, 0.3548], ["N", 0.6667, 0.6667, 0.3548], ["N", 0.8333, 1.0, 0.3548], ["N", 0.6667, 0.1667, 0.3548], ["N", 0.8333, 0.5, 0.3548], ["N", 0.0, 0.8333, 0.3548], ["N", 1.0, 0.3333, 0.3548], ["H", 0.3333, 1.0, 0.3335], ["H", 0.1667, 0.1667, 0.3335], ["H", 0.3333, 0.5, 0.3335], ["H", 0.5, 0.8333, 0.3335], ["H", 0.6667, 0.6667, 0.3335], ["H", 0.6667, 0.1667, 0.3335], ["H", 0.8333, 0.5, 0.3335], ["H", 0.0, 0.8333, 0.3335], ["H", 1.0, 0.3333, 0.3335], ["Ga", 0.9983, 0.5141, 0.001], ["Ga", 0.1732, 0.8325, 0.0011], ["Ga", 0.0022, 0.9975, 0.9987], ["Ga", 0.1608, 0.3448, 0.9972], ["Ga", 0.3534, 0.6773, 0.9978], ["Ga", 0.3325, 0.173, 0.0079], ["Ga", 0.4914, 0.4851, 0.9962], ["Ga", 0.6539, 0.8306, 0.0019], ["Ga", 0.498, 0.0141, 0.9994], ["Ga", 0.6762, 0.3362, 0.0009], ["Ga", 0.8241, 0.6694, 0.0003], ["Ga", 0.8255, 0.1502, 0.9972], ["N", 0.1795, 0.6686, 0.0133], ["N", 0.3308, 0.0046, 0.0151], ["N", 0.1632, 0.1748, 0.012], ["N", 0.3329, 0.5002, 0.0116], ["N", 0.5001, 0.8487, 0.0145], ["N", 0.5062, 0.333, 0.0147], ["N", 0.6523, 0.6605, 0.0127], ["N", 0.8335, 0.9904, 0.0137], ["N", 0.6703, 0.1673, 0.0134], ["N", 0.8307, 0.508, 0.015], ["N", 0.001, 0.8311, 0.0125], ["N", 0.9896, 0.3329, 0.0109], ["Ga", 0.1692, 0.6666, 0.054], ["Ga", 0.3337, 0.9991, 0.0555], ["Ga", 0.1638, 0.1678, 0.0544], ["Ga", 0.3335, 0.5002, 0.053], ["Ga", 0.4994, 0.835, 0.0547], ["Ga", 0.5032, 0.3359, 0.0552], ["Ga", 0.6645, 0.6653, 0.0538], ["Ga", 0.8333, 0.9991, 0.0541], ["Ga", 0.6674, 0.1663, 0.0539], ["Ga", 0.8332, 0.5011, 0.0548], ["Ga", 0.9999, 0.8328, 0.0537], ["Ga", 0.9979, 0.3328, 0.0528], ["N", 0.0, 0.5, 0.0674], ["N", 0.1667, 0.8333, 0.0674], ["N", 0.0, 0.0, 0.0674], ["N", 0.1667, 0.3333, 0.0674], ["N", 0.3333, 0.6667, 0.0674], ["N", 0.3333, 0.1667, 0.0674], ["N", 0.5, 0.5, 0.0674], ["N", 0.6667, 0.8333, 0.0674], ["N", 0.5, 0.0, 0.0674], ["N", 0.6667, 0.3333, 0.0674], ["N", 0.8333, 0.6667, 0.0674], ["N", 0.8333, 0.1667, 0.0674], ["Ga", 0.0, 0.5, 0.1082], ["Ga", 0.1667, 0.8333, 0.1082], ["Ga", 0.0, 0.0, 0.1082], ["Ga", 0.1667, 0.3333, 0.1082], ["Ga", 0.3333, 0.6667, 0.1082], ["Ga", 0.3333, 0.1667, 0.1082], ["Ga", 0.5, 0.5, 0.1082], ["Ga", 0.6667, 0.8333, 0.1082], ["Ga", 0.5, 0.0, 0.1082], ["Ga", 0.6667, 0.3333, 0.1082], ["Ga", 0.8333, 0.6667, 0.1082], ["Ga", 0.8333, 0.1667, 0.1082], ["N", 0.1667, 0.6667, 0.1216], ["N", 0.3333, 1.0, 0.1216], ["N", 0.1667, 0.1667, 0.1216], ["N", 0.3333, 0.5, 0.1216], ["N", 0.5, 0.8333, 0.1216], ["N", 0.5, 0.3333, 0.1216], ["N", 0.6667, 0.6667, 0.1216], ["N", 0.8333, 1.0, 0.1216], ["N", 0.6667, 0.1667, 0.1216], ["N", 0.8333, 0.5, 0.1216], ["N", 0.0, 0.8333, 0.1216], ["N", 1.0, 0.3333, 0.1216], ["Ga", 0.1667, 0.6667, 0.1623], ["Ga", 0.3333, 1.0, 0.1623], ["Ga", 0.1667, 0.1667, 0.1623], ["Ga", 0.3333, 0.5, 0.1623], ["Ga", 0.5, 0.8333, 0.1623], ["Ga", 0.5, 0.3333, 0.1623], ["Ga", 0.6667, 0.6667, 0.1623], ["Ga", 0.8333, 1.0, 0.1623], ["Ga", 0.6667, 0.1667, 0.1623], ["Ga", 0.8333, 0.5, 0.1623], ["Ga", 0.0, 0.8333, 0.1623], ["Ga", 1.0, 0.3333, 0.1623], ["N", 0.0, 0.5, 0.1757], ["N", 0.1667, 0.8333, 0.1757], ["N", 0.0, 0.0, 0.1757], ["N", 0.1667, 0.3333, 0.1757], ["N", 0.3333, 0.6667, 0.1757], ["N", 0.3333, 0.1667, 0.1757], ["N", 0.5, 0.5, 0.1757], ["N", 0.6667, 0.8333, 0.1757], ["N", 0.5, 0.0, 0.1757], ["N", 0.6667, 0.3333, 0.1757], ["N", 0.8333, 0.6667, 0.1757], ["N", 0.8333, 0.1667, 0.1757], ["Ga", 0.0, 0.5, 0.2164], ["Ga", 0.1667, 0.8333, 0.2164], ["Ga", 0.0, 0.0, 0.2164], ["Ga", 0.1667, 0.3333, 0.2164], ["Ga", 0.3333, 0.6667, 0.2164], ["Ga", 0.3333, 0.1667, 0.2164], ["Ga", 0.5, 0.5, 0.2164], ["Ga", 0.6667, 0.8333, 0.2164], ["Ga", 0.5, 0.0, 0.2164], ["Ga", 0.6667, 0.3333, 0.2164], ["Ga", 0.8333, 0.6667, 0.2164], ["Ga", 0.8333, 0.1667, 0.2164], ["N", 0.1667, 0.6667, 0.2298], ["N", 0.3333, 1.0, 0.2298], ["N", 0.1667, 0.1667, 0.2298], ["N", 0.3333, 0.5, 0.2298], ["N", 0.5, 0.8333, 0.2298], ["N", 0.5, 0.3333, 0.2298], ["N", 0.6667, 0.6667, 0.2298], ["N", 0.8333, 1.0, 0.2298], ["N", 0.6667, 0.1667, 0.2298], ["N", 0.8333, 0.5, 0.2298], ["N", 0.0, 0.8333, 0.2298], ["N", 1.0, 0.3333, 0.2298], ["H", 0.3333, 1.0, 0.251], ["H", 0.1667, 0.1667, 0.251], ["H", 0.3333, 0.5, 0.251], ["H", 0.5, 0.8333, 0.251], ["H", 0.6667, 0.6667, 0.251], ["H", 0.6667, 0.1667, 0.251], ["H", 0.8333, 0.5, 0.251], ["H", 0.0, 0.8333, 0.251], ["H", 1.0, 0.3333, 0.251], ["Y", 0.1737, 0.0251, 0.7653], ["O", 0.2063, 0.9053, 0.6227], ["Y", 0.3742, 0.178, 0.9374], ["O", 0.9022, 0.2473, 0.624], ["O", 0.8666, 0.946, 0.9081], ["Y", 0.8795, 0.6197, 0.7015], ["Y", 0.7829, 0.7317, 0.8751], ["O", 0.6658, 0.8324, 0.8596], ["O", 0.2099, 0.8614, 0.9637], ["O", 0.01, 0.8311, 0.8665], ["O", 0.5803, 0.594, 0.908], ["O", 0.4076, 0.6704, 0.7274], ["Y", 0.4983, 0.3951, 0.8769], ["O", 0.5214, 0.0334, 0.7234], ["O", 0.99, 0.079, 0.8537], ["Y", 0.0053, 0.149, 0.9363], ["Y", 0.2757, 0.9135, 0.7109], ["O", 0.3176, 0.5867, 0.8069], ["O", 0.5687, 0.719, 0.7735], ["O", 0.7601, 0.2544, 0.7617], ["O", 0.5259, 0.937, 0.7985], ["O", 0.933, 0.2713, 0.8028], ["Y", 0.6788, 0.8586, 0.9363], ["Y", 0.9257, 0.9541, 0.7039], ["N", 0.3603, 0.1833, 0.8604], ["Y", 0.1443, 0.0396, 0.6471], ["O", 0.7068, 0.5211, 0.6683], ["Y", 0.8079, 0.3744, 0.8782], ["O", 0.0178, 0.5071, 0.8596], ["N", 0.1166, 0.4218, 0.7442], ["O", 0.9853, 0.807, 0.671], ["Y", 0.6755, 0.4907, 0.9383], ["Y", 0.7754, 0.749, 0.7693], ["Y", 0.0971, 0.4634, 0.8216], ["O", 0.0774, 0.6642, 0.7217], ["Y", 0.9842, 0.9272, 0.823], ["O", 0.001, 0.5935, 0.9668], ["Y", 0.3559, 0.2326, 0.8149], ["N", 0.2315, 0.6343, 0.916], ["N", 0.5981, 0.2726, 0.6249], ["Y", 0.0005, 0.2005, 0.7657], ["N", 0.3318, 0.8154, 0.6729], ["Y", 0.9661, 0.4971, 0.7585], ["N", 0.5717, 0.282, 0.9096], ["N", 0.4578, 0.4026, 0.9593], ["Y", 0.6166, 0.355, 0.7511], ["O", 0.4962, 0.4723, 0.8308], ["O", 0.5801, 0.9642, 0.9122], ["Y", 0.7413, 0.18, 0.7166], ["Y", 0.2829, 0.2534, 0.7049], ["Y", 0.2706, 0.8289, 0.8064], ["N", 0.2536, 0.2683, 0.6199], ["Y", 0.7915, 0.0465, 0.8726], ["O", 0.7231, 0.352, 0.9636], ["Y", 0.5458, 0.7128, 0.8206], ["O", 0.0415, 0.003, 0.9607], ["O", 0.5668, 0.2836, 0.7975], ["N", 0.2272, 0.2492, 0.7774], ["O", 0.9302, 0.9494, 0.6225], ["N", 0.6913, 0.8187, 0.6687], ["Y", 0.6817, 0.1704, 0.9373], ["O", 0.2939, 0.8804, 0.7583], ["Y", 0.0309, 0.4844, 0.9337], ["Y", 0.4814, 0.3682, 0.6453], ["Y", 0.554, 0.6169, 0.7067], ["O", 0.8558, 0.0741, 0.7288], ["Y", 0.134, 0.7168, 0.8794], ["O", 0.4825, 0.0609, 0.9619], ["Y", 0.7953, 0.0372, 0.6463], ["O", 0.8872, 0.2704, 0.9105], ["O", 0.2685, 0.9579, 0.9071], ["N", 0.9234, 0.5921, 0.6184], ["Y", 0.4891, 0.0622, 0.6526], ["O", 0.788, 0.4088, 0.7186], ["N", 0.7914, 0.0669, 0.9602], ["O", 0.5452, 0.5791, 0.6245], ["O", 0.0433, 0.4869, 0.6673], ["O", 0.0367, 0.1462, 0.6706], ["N", 0.6911, 0.1725, 0.8539], ["Y", 0.3622, 0.8454, 0.9361], ["O", 0.9238, 0.6059, 0.9121], ["Y", 0.7058, 0.5088, 0.8175], ["N", 0.2034, 0.9869, 0.8099], ["Y", 0.4884, 0.8684, 0.7541], ["O", 0.0676, 0.6102, 0.7976], ["Y", 0.6862, 0.1635, 0.8052], ["O", 0.9554, 0.9617, 0.7765], ["N", 0.469, 0.4194, 0.7308], ["Y", 0.3634, 0.5231, 0.936], ["Y", 0.0103, 0.7858, 0.9444], ["O", 0.722, 0.5074, 0.8635], ["N", 0.584, 0.9407, 0.6209], ["O", 0.7761, 0.5446, 0.7709], ["O", 0.7982, 0.6977, 0.9617], ["Y", 0.335, 0.4856, 0.7645], ["Y", 0.81, 0.3786, 0.6462], ["O", 0.3227, 0.4658, 0.6781], ["Y", 0.4591, 0.0528, 0.8727], ["N", 0.4696, 0.7262, 0.9622], ["Y", 0.7882, 0.7189, 0.6431], ["O", 0.7107, 0.1629, 0.6701], ["Y", 0.1527, 0.0603, 0.88], ["N", 0.3612, 0.1613, 0.6709], ["O", 0.7846, 0.7319, 0.7221], ["N", 0.1475, 0.026, 0.7186], ["N", 0.7704, 0.7299, 0.8173], ["O", 0.2181, 0.215, 0.9145], ["Y", 0.1373, 0.3588, 0.6473], ["O", 0.3141, 0.8439, 0.8525], ["Y", 0.2003, 0.5667, 0.706], ["Y", 0.1407, 0.7037, 0.6443], ["Y", 0.4704, 0.7371, 0.6475], ["O", 0.2666, 0.6128, 0.6227], ["O", 0.1404, 0.3707, 0.9577]]}, "structure_after_r2scan": {"lattice_angstrom": [[9.567, 5.524, 0.0], [-9.567, 5.524, 0.0], [0.0, 0.0, 47.997]], "sites_fractional": [["Ga", 0.9872, 0.5068, 0.5854], ["Ga", 0.1752, 0.8464, 0.5845], ["Ga", 0.9817, 0.983, 0.5845], ["Ga", 0.1781, 0.3207, 0.5848], ["Ga", 0.3162, 0.6514, 0.5842], ["Ga", 0.3229, 0.1757, 0.5862], ["Ga", 0.5084, 0.5143, 0.5862], ["Ga", 0.655, 0.8433, 0.5857], ["Ga", 0.5121, 0.9918, 0.5866], ["Ga", 0.6475, 0.3147, 0.5863], ["Ga", 0.8467, 0.6496, 0.5842], ["Ga", 0.8455, 0.1813, 0.5854], ["N", 0.1605, 0.6702, 0.5717], ["N", 0.3467, 0.0129, 0.5735], ["N", 0.1501, 0.1473, 0.5691], ["N", 0.3353, 0.496, 0.5714], ["N", 0.4838, 0.8178, 0.5695], ["N", 0.4938, 0.3386, 0.5723], ["N", 0.6805, 0.6792, 0.5741], ["N", 0.8273, 0.0042, 0.572], ["N", 0.6703, 0.1619, 0.5716], ["N", 0.8147, 0.4777, 0.5683], ["N", 0.0004, 0.8278, 0.5711], ["N", 0.0145, 0.3461, 0.573], ["Ga", 0.1659, 0.6673, 0.5307], ["Ga", 0.3365, 0.0029, 0.5317], ["Ga", 0.1649, 0.1642, 0.5296], ["Ga", 0.3341, 0.4997, 0.5306], ["Ga", 0.4979, 0.8317, 0.5299], ["Ga", 0.4998, 0.3345, 0.5313], ["Ga", 0.6692, 0.6689, 0.5317], ["Ga", 0.8326, 0.001, 0.5308], ["Ga", 0.6674, 0.1666, 0.531], ["Ga", 0.8309, 0.4969, 0.5293], ["Ga", 0.0004, 0.833, 0.5304], ["Ga", 0.0025, 0.3358, 0.5314], ["N", 0.0, 0.5, 0.5171], ["N", 0.1667, 0.8333, 0.5171], ["N", 0.0, 0.0, 0.5171], ["N", 0.1667, 0.3333, 0.5171], ["N", 0.3333, 0.6667, 0.5171], ["N", 0.3333, 0.1667, 0.5171], ["N", 0.5, 0.5, 0.5171], ["N", 0.6667, 0.8333, 0.5171], ["N", 0.5, 0.0, 0.5171], ["N", 0.6667, 0.3333, 0.5171], ["N", 0.8333, 0.6667, 0.5171], ["N", 0.8333, 0.1667, 0.5171], ["Ga", 0.0, 0.5, 0.4763], ["Ga", 0.1667, 0.8333, 0.4763], ["Ga", 0.0, 0.0, 0.4763], ["Ga", 0.1667, 0.3333, 0.4763], ["Ga", 0.3333, 0.6667, 0.4763], ["Ga", 0.3333, 0.1667, 0.4763], ["Ga", 0.5, 0.5, 0.4763], ["Ga", 0.6667, 0.8333, 0.4763], ["Ga", 0.5, 0.0, 0.4763], ["Ga", 0.6667, 0.3333, 0.4763], ["Ga", 0.8333, 0.6667, 0.4763], ["Ga", 0.8333, 0.1667, 0.4763], ["N", 0.1667, 0.6667, 0.463], ["N", 0.3333, 1.0, 0.463], ["N", 0.1667, 0.1667, 0.463], ["N", 0.3333, 0.5, 0.463], ["N", 0.5, 0.8333, 0.463], ["N", 0.5, 0.3333, 0.463], ["N", 0.6667, 0.6667, 0.463], ["N", 0.8333, 1.0, 0.463], ["N", 0.6667, 0.1667, 0.463], ["N", 0.8333, 0.5, 0.463], ["N", 0.0, 0.8333, 0.463], ["N", 1.0, 0.3333, 0.463], ["Ga", 0.1667, 0.6667, 0.4222], ["Ga", 0.3333, 1.0, 0.4222], ["Ga", 0.1667, 0.1667, 0.4222], ["Ga", 0.3333, 0.5, 0.4222], ["Ga", 0.5, 0.8333, 0.4222], ["Ga", 0.5, 0.3333, 0.4222], ["Ga", 0.6667, 0.6667, 0.4222], ["Ga", 0.8333, 1.0, 0.4222], ["Ga", 0.6667, 0.1667, 0.4222], ["Ga", 0.8333, 0.5, 0.4222], ["Ga", 0.0, 0.8333, 0.4222], ["Ga", 1.0, 0.3333, 0.4222], ["N", 0.0, 0.5, 0.4089], ["N", 0.1667, 0.8333, 0.4089], ["N", 0.0, 0.0, 0.4089], ["N", 0.1667, 0.3333, 0.4089], ["N", 0.3333, 0.6667, 0.4089], ["N", 0.3333, 0.1667, 0.4089], ["N", 0.5, 0.5, 0.4089], ["N", 0.6667, 0.8333, 0.4089], ["N", 0.5, 0.0, 0.4089], ["N", 0.6667, 0.3333, 0.4089], ["N", 0.8333, 0.6667, 0.4089], ["N", 0.8333, 0.1667, 0.4089], ["Ga", 0.0, 0.5, 0.3681], ["Ga", 0.1667, 0.8333, 0.3681], ["Ga", 0.0, 0.0, 0.3681], ["Ga", 0.1667, 0.3333, 0.3681], ["Ga", 0.3333, 0.6667, 0.3681], ["Ga", 0.3333, 0.1667, 0.3681], ["Ga", 0.5, 0.5, 0.3681], ["Ga", 0.6667, 0.8333, 0.3681], ["Ga", 0.5, 0.0, 0.3681], ["Ga", 0.6667, 0.3333, 0.3681], ["Ga", 0.8333, 0.6667, 0.3681], ["Ga", 0.8333, 0.1667, 0.3681], ["N", 0.1667, 0.6667, 0.3548], ["N", 0.3333, 1.0, 0.3548], ["N", 0.1667, 0.1667, 0.3548], ["N", 0.3333, 0.5, 0.3548], ["N", 0.5, 0.8333, 0.3548], ["N", 0.5, 0.3333, 0.3548], ["N", 0.6667, 0.6667, 0.3548], ["N", 0.8333, 1.0, 0.3548], ["N", 0.6667, 0.1667, 0.3548], ["N", 0.8333, 0.5, 0.3548], ["N", 0.0, 0.8333, 0.3548], ["N", 1.0, 0.3333, 0.3548], ["H", 0.3333, 1.0, 0.3335], ["H", 0.1667, 0.1667, 0.3335], ["H", 0.3333, 0.5, 0.3335], ["H", 0.5, 0.8333, 0.3335], ["H", 0.6667, 0.6667, 0.3335], ["H", 0.6667, 0.1667, 0.3335], ["H", 0.8333, 0.5, 0.3335], ["H", 0.0, 0.8333, 0.3335], ["H", 1.0, 0.3333, 0.3335], ["Ga", 0.0038, 0.5151, 0.0012], ["Ga", 0.1744, 0.8375, 0.9999], ["Ga", 0.0079, 0.9947, 0.9998], ["Ga", 0.155, 0.3315, 0.9976], ["Ga", 0.354, 0.6693, 0.9976], ["Ga", 0.3482, 0.1954, 0.0], ["Ga", 0.4908, 0.4836, 0.9979], ["Ga", 0.6749, 0.8549, 0.9991], ["Ga", 0.4925, 0.0042, 0.9998], ["Ga", 0.6806, 0.3318, 0.0011], ["Ga", 0.8193, 0.6622, 0.0001], ["Ga", 0.823, 0.145, 0.9989], ["N", 0.1834, 0.6732, 0.0128], ["N", 0.3317, 0.0134, 0.0132], ["N", 0.1684, 0.1723, 0.0119], ["N", 0.3283, 0.4921, 0.0119], ["N", 0.5038, 0.843, 0.0132], ["N", 0.5185, 0.3404, 0.0158], ["N", 0.6544, 0.6687, 0.0112], ["N", 0.8472, 0.9996, 0.0157], ["N", 0.6668, 0.1599, 0.0136], ["N", 0.834, 0.5052, 0.0145], ["N", 0.9983, 0.8239, 0.0126], ["N", 0.9887, 0.3316, 0.0109], ["Ga", 0.1702, 0.6683, 0.0535], ["Ga", 0.3334, 0.0024, 0.0538], ["Ga", 0.1667, 0.1676, 0.0534], ["Ga", 0.3325, 0.4989, 0.0532], ["Ga", 0.5002, 0.8345, 0.0538], ["Ga", 0.5025, 0.3345, 0.0552], ["Ga", 0.6641, 0.6669, 0.053], ["Ga", 0.835, 0.9999, 0.0551], ["Ga", 0.6665, 0.1654, 0.0541], ["Ga", 0.8329, 0.5008, 0.0546], ["Ga", 0.9995, 0.8317, 0.0537], ["Ga", 0.9981, 0.3325, 0.053], ["N", 0.0, 0.5, 0.0674], ["N", 0.1667, 0.8333, 0.0674], ["N", 0.0, 0.0, 0.0674], ["N", 0.1667, 0.3333, 0.0674], ["N", 0.3333, 0.6667, 0.0674], ["N", 0.3333, 0.1667, 0.0674], ["N", 0.5, 0.5, 0.0674], ["N", 0.6667, 0.8333, 0.0674], ["N", 0.5, 0.0, 0.0674], ["N", 0.6667, 0.3333, 0.0674], ["N", 0.8333, 0.6667, 0.0674], ["N", 0.8333, 0.1667, 0.0674], ["Ga", 0.0, 0.5, 0.1082], ["Ga", 0.1667, 0.8333, 0.1082], ["Ga", 0.0, 0.0, 0.1082], ["Ga", 0.1667, 0.3333, 0.1082], ["Ga", 0.3333, 0.6667, 0.1082], ["Ga", 0.3333, 0.1667, 0.1082], ["Ga", 0.5, 0.5, 0.1082], ["Ga", 0.6667, 0.8333, 0.1082], ["Ga", 0.5, 0.0, 0.1082], ["Ga", 0.6667, 0.3333, 0.1082], ["Ga", 0.8333, 0.6667, 0.1082], ["Ga", 0.8333, 0.1667, 0.1082], ["N", 0.1667, 0.6667, 0.1216], ["N", 0.3333, 1.0, 0.1216], ["N", 0.1667, 0.1667, 0.1216], ["N", 0.3333, 0.5, 0.1216], ["N", 0.5, 0.8333, 0.1216], ["N", 0.5, 0.3333, 0.1216], ["N", 0.6667, 0.6667, 0.1216], ["N", 0.8333, 1.0, 0.1216], ["N", 0.6667, 0.1667, 0.1216], ["N", 0.8333, 0.5, 0.1216], ["N", 0.0, 0.8333, 0.1216], ["N", 1.0, 0.3333, 0.1216], ["Ga", 0.1667, 0.6667, 0.1623], ["Ga", 0.3333, 1.0, 0.1623], ["Ga", 0.1667, 0.1667, 0.1623], ["Ga", 0.3333, 0.5, 0.1623], ["Ga", 0.5, 0.8333, 0.1623], ["Ga", 0.5, 0.3333, 0.1623], ["Ga", 0.6667, 0.6667, 0.1623], ["Ga", 0.8333, 1.0, 0.1623], ["Ga", 0.6667, 0.1667, 0.1623], ["Ga", 0.8333, 0.5, 0.1623], ["Ga", 0.0, 0.8333, 0.1623], ["Ga", 1.0, 0.3333, 0.1623], ["N", 0.0, 0.5, 0.1757], ["N", 0.1667, 0.8333, 0.1757], ["N", 0.0, 0.0, 0.1757], ["N", 0.1667, 0.3333, 0.1757], ["N", 0.3333, 0.6667, 0.1757], ["N", 0.3333, 0.1667, 0.1757], ["N", 0.5, 0.5, 0.1757], ["N", 0.6667, 0.8333, 0.1757], ["N", 0.5, 0.0, 0.1757], ["N", 0.6667, 0.3333, 0.1757], ["N", 0.8333, 0.6667, 0.1757], ["N", 0.8333, 0.1667, 0.1757], ["Ga", 0.0, 0.5, 0.2164], ["Ga", 0.1667, 0.8333, 0.2164], ["Ga", 0.0, 0.0, 0.2164], ["Ga", 0.1667, 0.3333, 0.2164], ["Ga", 0.3333, 0.6667, 0.2164], ["Ga", 0.3333, 0.1667, 0.2164], ["Ga", 0.5, 0.5, 0.2164], ["Ga", 0.6667, 0.8333, 0.2164], ["Ga", 0.5, 0.0, 0.2164], ["Ga", 0.6667, 0.3333, 0.2164], ["Ga", 0.8333, 0.6667, 0.2164], ["Ga", 0.8333, 0.1667, 0.2164], ["N", 0.1667, 0.6667, 0.2298], ["N", 0.3333, 1.0, 0.2298], ["N", 0.1667, 0.1667, 0.2298], ["N", 0.3333, 0.5, 0.2298], ["N", 0.5, 0.8333, 0.2298], ["N", 0.5, 0.3333, 0.2298], ["N", 0.6667, 0.6667, 0.2298], ["N", 0.8333, 1.0, 0.2298], ["N", 0.6667, 0.1667, 0.2298], ["N", 0.8333, 0.5, 0.2298], ["N", 0.0, 0.8333, 0.2298], ["N", 1.0, 0.3333, 0.2298], ["H", 0.3333, 1.0, 0.251], ["H", 0.1667, 0.1667, 0.251], ["H", 0.3333, 0.5, 0.251], ["H", 0.5, 0.8333, 0.251], ["H", 0.6667, 0.6667, 0.251], ["H", 0.6667, 0.1667, 0.251], ["H", 0.8333, 0.5, 0.251], ["H", 0.0, 0.8333, 0.251], ["H", 1.0, 0.3333, 0.251], ["Y", 0.1521, 0.9954, 0.7655], ["O", 0.2011, 0.8877, 0.6229], ["Y", 0.3272, 0.1065, 0.9383], ["O", 0.8983, 0.2306, 0.6241], ["O", 0.837, 0.9009, 0.9092], ["Y", 0.8696, 0.5925, 0.7014], ["Y", 0.7579, 0.6907, 0.8726], ["O", 0.6402, 0.7947, 0.8604], ["O", 0.1932, 0.8585, 0.9614], ["O", 0.9833, 0.7838, 0.8659], ["O", 0.5333, 0.5322, 0.9109], ["O", 0.3926, 0.6426, 0.7271], ["Y", 0.4669, 0.3446, 0.8775], ["O", 0.5119, 0.0074, 0.7242], ["O", 0.9634, 0.0306, 0.8542], ["Y", 0.9785, 0.1047, 0.936], ["Y", 0.265, 0.8805, 0.7124], ["O", 0.3043, 0.56, 0.8065], ["O", 0.5536, 0.6811, 0.7724], ["O", 0.7514, 0.222, 0.7619], ["O", 0.5247, 0.8985, 0.7993], ["O", 0.9175, 0.239, 0.8039], ["Y", 0.6416, 0.8073, 0.9356], ["Y", 0.9131, 0.9238, 0.7043], ["N", 0.3368, 0.1327, 0.8607], ["Y", 0.1357, 0.0138, 0.6482], ["O", 0.7038, 0.4972, 0.6676], ["Y", 0.7851, 0.3341, 0.8786], ["O", 0.9915, 0.4637, 0.8588], ["N", 0.102, 0.3895, 0.7452], ["O", 0.9766, 0.7842, 0.6712], ["Y", 0.6357, 0.4351, 0.9392], ["Y", 0.7582, 0.7083, 0.7701], ["Y", 0.0823, 0.4305, 0.8216], ["O", 0.0672, 0.6353, 0.7218], ["Y", 0.9638, 0.8868, 0.8227], ["O", 0.0072, 0.5815, 0.9657], ["Y", 0.3362, 0.1875, 0.8155], ["N", 0.2008, 0.5854, 0.9153], ["N", 0.5928, 0.2556, 0.6245], ["Y", 0.9806, 0.169, 0.7661], ["N", 0.3311, 0.8041, 0.6721], ["Y", 0.9489, 0.4645, 0.7585], ["N", 0.5422, 0.2303, 0.9112], ["N", 0.4163, 0.3327, 0.9643], ["Y", 0.6019, 0.3179, 0.7516], ["O", 0.464, 0.4126, 0.8319], ["O", 0.5495, 0.9199, 0.9124], ["Y", 0.7312, 0.1522, 0.7167], ["Y", 0.2743, 0.2243, 0.705], ["Y", 0.2472, 0.7875, 0.8055], ["N", 0.2494, 0.2549, 0.6198], ["Y", 0.7698, 0.0076, 0.8734], ["O", 0.7224, 0.324, 0.9632], ["Y", 0.5287, 0.7017, 0.8192], ["O", 0.0231, 0.975, 0.9615], ["O", 0.5469, 0.2399, 0.7973], ["N", 0.2067, 0.2151, 0.7786], ["O", 0.9265, 0.9333, 0.6225], ["N", 0.6907, 0.8034, 0.6693], ["Y", 0.6537, 0.127, 0.9377], ["O", 0.2865, 0.8437, 0.7588], ["Y", 0.9991, 0.4424, 0.9345], ["Y", 0.4753, 0.3491, 0.645], ["Y", 0.5391, 0.5863, 0.7086], ["O", 0.8453, 0.0464, 0.7286], ["Y", 0.1102, 0.6716, 0.879], ["O", 0.4627, 0.0195, 0.9616], ["Y", 0.7927, 0.0203, 0.6468], ["O", 0.8596, 0.2209, 0.9121], ["O", 0.2367, 0.9055, 0.906], ["N", 0.9199, 0.5788, 0.6184], ["Y", 0.4796, 0.0423, 0.6537], ["O", 0.7781, 0.3822, 0.7196], ["N", 0.746, 0.0009, 0.9645], ["O", 0.5419, 0.5634, 0.6249], ["O", 0.0385, 0.466, 0.6673], ["O", 0.0295, 0.1235, 0.671], ["N", 0.6695, 0.1311, 0.8545], ["Y", 0.3314, 0.7972, 0.9366], ["O", 0.8987, 0.556, 0.9117], ["Y", 0.6727, 0.4644, 0.8184], ["N", 0.1791, 0.9435, 0.8089], ["Y", 0.4802, 0.8381, 0.754], ["O", 0.0514, 0.5759, 0.7975], ["Y", 0.6742, 0.1302, 0.8061], ["O", 0.9335, 0.9249, 0.7765], ["N", 0.4573, 0.3888, 0.7318], ["Y", 0.3247, 0.4778, 0.9354], ["Y", 0.9853, 0.7467, 0.9429], ["O", 0.6925, 0.4617, 0.8643], ["N", 0.5846, 0.9251, 0.6205], ["O", 0.7566, 0.5052, 0.7727], ["O", 0.777, 0.6513, 0.9609], ["Y", 0.319, 0.4485, 0.7657], ["Y", 0.803, 0.3588, 0.6462], ["O", 0.3108, 0.4357, 0.6795], ["Y", 0.4384, 0.0068, 0.8733], ["N", 0.4278, 0.6784, 0.9598], ["Y", 0.7826, 0.6983, 0.6434], ["O", 0.7041, 0.1443, 0.6701], ["Y", 0.1285, 0.0114, 0.8794], ["N", 0.3556, 0.1442, 0.6702], ["O", 0.7733, 0.701, 0.7226], ["N", 0.1397, 0.9965, 0.7183], ["N", 0.7449, 0.6903, 0.819], ["O", 0.1822, 0.1589, 0.9142], ["Y", 0.1291, 0.3327, 0.6481], ["O", 0.2915, 0.7984, 0.8519], ["Y", 0.1847, 0.5303, 0.7071], ["Y", 0.1377, 0.6845, 0.6444], ["Y", 0.4689, 0.7248, 0.6483], ["O", 0.2688, 0.6064, 0.6225], ["O", 0.1132, 0.3288, 0.9578]]}, "definitions": "The barrier for holes is the channel's valence edge less the insulator's, and that for electrons is the insulator's conduction edge less the channel's. By our own rule, the glass's valence edge passes over one filled level for every 20 anions, which in oxides usually puts it 0.2 to 0.7 eV under the highest, and with nitrogen can put it further. Its conduction edge passes over up to as many empty levels that are spread over fewer than ten atoms.", "run_times": ["r²SCAN and HSE06 on the channel's crystal (4 atoms): 11 s on 16 vCPUs (Intel Xeon).", "melt, quench and vibrations of the glass with PET-MAD, 6 runs (99 atoms): 997 to 1,136 s each on 4 vCPUs (Intel Xeon).", "r²SCAN relaxation of the glass in the DFT code, 6 runs (99 atoms): 90 to 743 s each on 16 vCPUs (AMD EPYC).", "levels of the glass in the DFT code, once with HSE06 and twice with dielectric-dependent PBE0, 6 runs (99 atoms): 201 to 365 s each on 16 vCPUs (AMD EPYC).", "melt and quench of the insulator on the channel with PET-MAD, 10 runs (282 atoms): 809 to 3,004 s each on 16 vCPUs (AMD EPYC, Intel Xeon).", "r²SCAN relaxation of the stack in the DFT code, 10 runs (372 atoms): 436 to 1,652 s each on 16 vCPUs (AMD EPYC, Intel Xeon)."]}